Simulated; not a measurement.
{"formula": "Cu2ZnSnSe3S", "space_group": "P1", "property": "Seebeck coefficient against doping and temperature", "of": {"carriers": "holes"}, "method": {"name": "Boltzmann equation at a constant relaxation time, on r²SCAN's bands with spin–orbit coupling", "program": "The DFT code and BoltzTraP2 26.3.1", "known_error": "In our tests on 18 doped crystals with gaps under 1 eV in r²SCAN, it missed 76 measured coefficients by 24 μV/K in the median, and nine in ten by under 100."}, "notes": ["BoltzTraP2 interpolated the bands from 682 k-points that symmetry leaves distinct, and misses further points near the edges by about 3 meV.", "The undoped values hang on the gap, and the coefficient above all on the assumption that electrons and holes have the same relaxation time. At 300 K they hold only for a perfect crystal, since a real one's defects can outnumber so few carriers.", "Each mass is that of one parabolic band with as many holes and the same conductivity or Seebeck coefficient. Those are of the holes alone, and count the undoped crystal's own among them.", "The values without an axis are for grains of all orientations side by side. In so low a symmetry the axes are the conductivity's principal ones, which are found anew at each doping and temperature.", "While one sign of carrier conducts, the coefficient depends on how the relaxation time changes with energy, and not on its length. The second set of values has scattering in proportion to the density of states, which in doped crystals missed measurements by more, nearly always falling short, and sometimes had the wrong sign.", "Doping only moves the Fermi level in the static crystal's bands, which is crude at 10²¹ per cm³. Phonon drag and polarons are left out, and whether the crystal can be so doped or so heated isn't calculated.", "The remaining notes are on the crystal's structure and ground state.", "r²SCAN puts Cu's and Ag's filled d levels too high, so such a compound's gap is typically 0.6 to 1.1 eV too narrow, and can close."], "caution": "Some of these results are doubtful; see the notes after them.", "structure": {"cell": {"a": 5.625, "b": 5.627, "c": 6.872, "alpha": 114.05, "beta": 113.9, "gamma": 90.16}, "sites": [["Cu", "1a", 0, 0, 0], ["Cu", "1a", 0.2953, 0.7635, 0.5282], ["Zn", "1a", 0.5277, 0.4827, 0.0084], ["Sn", "1a", 0.7702, 0.2402, 0.5157], ["Se", "1a", 0.1623, 0.6411, 0.7755], ["Se", "1a", 0.3739, 0.373, 0.2542], ["Se", "1a", 0.9134, 0.8537, 0.2547], ["S", "1a", 0.6448, 0.1129, 0.7714]], "relaxed_in": "r²SCAN", "starting_structure": "a calculated one from the Materials Project"}, "values": {"net_doping_per_cm3": [1e+18, 1e+19, 1e+20, 1e+21], "seebeck_coefficient_microvolt_per_K": {"300 K": [423, 333, 176, 67], "600 K": [-87, 250, 276, 122], "900 K": [-79, 7, 295, 160]}, "seebeck_coefficient_with_scattering_by_density_of_states_microvolt_per_K": {"300 K": [-341, 152, 85, 32], "600 K": [-136, -216, -15, 59], "900 K": [-83, -107, -175, 50]}, "seebeck_coefficient_by_axis_microvolt_per_K": {"best conducting": {"300 K": [429, 313, 163, 64], "600 K": [-82, 267, 265, 117], "900 K": [-85, 9, 293, 156]}, "second": {"300 K": [432, 345, 179, 66], "600 K": [-79, 250, 276, 120], "900 K": [-84, 13, 293, 157]}, "third": {"300 K": [399, 356, 192, 73], "600 K": [-101, 225, 293, 130], "900 K": [-67, -2, 301, 168]}}, "conductivity_over_relaxation_time_1e18_per_ohm_m_s": {"300 K": [0.041, 0.36, 3.3, 31], "600 K": [0.49, 0.46, 3.2, 29], "900 K": [1.6, 1.4, 3.1, 27]}, "conductivity_over_relaxation_time_by_axis_1e18_per_ohm_m_s": {"best conducting": {"300 K": [0.055, 0.49, 4.2, 34], "600 K": [0.51, 0.53, 3.7, 32], "900 K": [1.7, 1.5, 3.5, 29]}, "second": {"300 K": [0.04, 0.35, 3.5, 32], "600 K": [0.5, 0.48, 3.3, 30], "900 K": [1.6, 1.4, 3.2, 27]}, "third": {"300 K": [0.027, 0.23, 2.4, 27], "600 K": [0.45, 0.38, 2.5, 26], "900 K": [1.5, 1.3, 2.7, 24]}}, "undoped_seebeck_coefficient_microvolt_per_K": {"300 K": -241, "600 K": -116, "900 K": -87}, "undoped_seebeck_coefficient_with_scattering_by_density_of_states_microvolt_per_K": {"300 K": -264, "600 K": -121, "900 K": -80}, "undoped_seebeck_coefficient_by_axis_microvolt_per_K": {"best conducting": {"300 K": -226, "600 K": -116, "900 K": -93}, "second": {"300 K": -240, "600 K": -110, "900 K": -93}, "third": {"300 K": -259, "600 K": -124, "900 K": -73}}, "undoped_conductivity_over_relaxation_time_1e18_per_ohm_m_s": {"300 K": 0.04, "600 K": 0.55, "900 K": 1.6}, "undoped_conductivity_over_relaxation_time_by_axis_1e18_per_ohm_m_s": {"best conducting": {"300 K": 0.043, "600 K": 0.58, "900 K": 1.7}, "second": {"300 K": 0.041, "600 K": 0.57, "900 K": 1.7}, "third": {"300 K": 0.037, "600 K": 0.51, "900 K": 1.5}}, "undoped_carriers_of_each_sign_per_cm3": {"300 K": 9.8e+16, "600 K": 2e+18, "900 K": 9.7e+18}, "fermi_level_below_the_valence_band_top_eV": {"300 K": [-0.08, -0.02, 0.06, 0.21], "600 K": [-0.19, -0.12, 0.01, 0.19], "900 K": [-0.25, -0.21, -0.07, 0.16]}, "conductivity_mass_in_electron_masses": {"300 K": [0.78, 0.79, 0.85, 0.91], "600 K": [0.87, 0.88, 0.89, 0.96], "900 K": [0.96, 0.96, 0.97, 1.1]}, "seebeck_mass_in_electron_masses": {"300 K": [1.3, 1.3, 1.7, 2.3], "600 K": [1.9, 1.9, 2.0, 2.3], "900 K": [2.1, 2.1, 2.1, 2.2]}, "highest_power_factor_over_relaxation_time_1e10_W_per_m_K2_s": {"300 K": 15, "600 K": 43, "900 K": 69}, "doping_at_that_power_factor_per_cm3": {"300 K": 6e+20, "600 K": 9e+20, "900 K": 1e+21}, "seebeck_coefficient_at_that_power_factor_microvolt_per_K": {"300 K": 90, "600 K": 126, "900 K": 160}, "with_a_coefficient_of_at_least_100_microvolt_per_K": {"highest_power_factor_over_relaxation_time_1e10_W_per_m_K2_s": {"300 K": 15}, "doping_at_that_power_factor_per_cm3": {"300 K": 4e+20}, "seebeck_coefficient_at_that_power_factor_microvolt_per_K": {"300 K": 101}}, "gap_of_these_bands_eV": 0.17}, "ground_state": {"method": "r²SCAN", "program": "dft", "energy_above_hull_meV_per_atom": 16, "magnetic_order": "none"}, "notes_on_the_results": {"notes": ["The undoped crystal's own electrons and holes change the coefficient by 10 μV/K or more up to 10¹⁸ per cm³ at 300 K, up to 10¹⁹ at 600 K and up to 10²⁰ at 900 K, and the second set's often at heavier doping and lower temperature too. Those values, of which some even have their sign reversed, hang on the gap, and on giving electrons and holes the same relaxation time. r²SCAN usually makes a gap too narrow. HSE06 gives these bands a gap of 0.86 eV.", "The bands have a gap of 0.17 eV, against a gap of 0.19 eV without spin–orbit coupling.", "Within 0.3 eV of their top, the valence bands have maxima at Γ (one valley), at Γ (one valley, 0.05 eV lower) and at Γ (one valley, 0.14 eV lower).", "The highest power factor is sought among the dopings of 10¹⁷ to 10²¹ per cm³ that give the coefficient the carriers' own sign, and leave the Fermi level within 0.5 eV of the gap. At 900 K it is still rising at one of those limits. At 300 K its coefficient is under 100 μV/K in size, so the carriers' own conduction of heat would leave a poor thermoelectric."]}, "run_times": {"this_property": ["r²SCAN+SOC single point with band energies, 3 runs (8 atoms, 120 k-points): from 72 s (bands at 148 k-points) to 97 s (bands at 266 k-points) on 16 vCPUs (AMD EPYC), summing to 4.4 min.", "BoltzTraP2, band interpolation and Boltzmann transport (8 atoms, 10 bands, 682 irreducible k-points): 10 s on 4 vCPUs (AMD EPYC).", "BoltzTraP2, band interpolation and search for valleys (8 atoms, 10 bands, 682 irreducible k-points): 8 s on 4 vCPUs (AMD EPYC).", "Together these used 72 vCPU-minutes."]}}